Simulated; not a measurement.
{"formula": "Cs2Pa(BO3)2", "space_group": "R-3m", "property": "effective masses", "method": {"name": "r²SCAN without spin–orbit coupling or phonons, as the bare bands' conductivity masses, averaged over each edge's carriers at 300 K", "program": "Our DFT code and BoltzTraP2 26.3.1", "known_error": "We have no test on magnets or on bands as narrow as its holes', whose masses depend strongly on the functional, and whose real carriers often hop as small polarons."}, "notes": ["A carrier's mass is the harmonic mean over directions.", "The distance to the next band is the least at one k-point, among the states within 0.1 eV of the edge.", "The masses are averaged over magnetic domains.", "The moments are held in their order, which a real crystal may have lost at 300 K. Another order, even of nearly the same energy, can halve or double a heavy mass.", "Values are capped at 50 mₑ. A heavier mass is only rough, and the interpolation's noise can make it far too light.", "In reality an actinide's 5f bands are much changed by spin–orbit coupling and by correlation, which are left out, so the figures for any edge that is made of them are only a rough guide.", "The remaining notes are on the crystal's structure and ground state.", "Few compounds of Pa have been made, so a missing competing phase is likelier than usual.", "A partly filled 5f shell has several states in r²SCAN, and a calculation can end in one that is up to 0.1 eV per atom above the lowest, with another gap and another ranking of the magnetic orders.", "r²SCAN puts the filled 5f levels of protactinium too high and the empty ones too low, so the real gap may be much wider than r²SCAN's, as it was by 1.5 to 2 eV in our tests of three dioxides.", "With spin–orbit coupling a gap in r²SCAN is usually too narrow, so it needn't be nearer the real one than the gap without.", "r²SCAN can choose the wrong magnetic order, or give one to a crystal that really has none."], "caution": "Some of these results are doubtful; see the notes after them.", "values": {"electron_mass_mₑ": 2.3, "electron_masses_by_direction_mₑ": {"in the ab plane": 2.0, "along c": 2.9}, "electron_density_of_states_mass_mₑ": 2.1, "effective_density_of_conduction_states_at_300_K_per_cm3": 7.7e+19, "distance_to_the_next_conduction_band_of_its_spin_eV": 0.2, "hole_mass_mₑ": "over 50", "hole_masses_by_direction_mₑ": {"in the ab plane": "over 50", "along c": 35}, "hole_density_of_states_mass_mₑ": 19, "effective_density_of_valence_states_at_300_K_per_cm3": 2e+21, "distance_to_the_next_valence_band_of_its_spin_eV": "over 3"}, "structure": {"cell": {"a": 5.626, "c": 20.528}, "sites": [["Cs", "6c", 0, 0, 0.2117], ["Pa", "3a", 0, 0, 0], ["B", "6c", 0, 0, 0.3965], ["O", "18h", 0.1419, 0.8581, 0.6029]], "relaxed_in": "r²SCAN", "starting_structure": "a calculated one from the Alexandria database"}, "ground_state": {"method": "r²SCAN", "program": "our DFT code", "energy_above_hull_meV_per_atom": 8, "magnetic_order": "antiferromagnetic", "kind_of_order_is_decided_in_this_method": false}, "repeats": [{"of": "a calculation of effective masses", "report": ["Carrier masses, on the structure that our DFT code relaxed, by BoltzTraP2 on VASP's bands in r²SCAN without spin–orbit coupling, whose gap is 1.38 eV. They are averaged over the carriers in all of a band edge's valleys at 300 K, with one relaxation time, and over magnetic domains.", "Electrons: 2.16 mₑ in the ab plane and 2.92 along c, with a harmonic mean of 2.37. Their density-of-states mass, with all bands and valleys, is 2.22 mₑ. At the edge's own wavevector, the next band of its spin lies 0.26 eV higher. Among the states within 0.1 eV of the edge, that vertical distance falls to about 0.19 eV.", "Holes: 89 mₑ in the ab plane and 36.6 along c, with a harmonic mean of 60. Their density-of-states mass, with all bands and valleys, is 18.8 mₑ. At the edge's own wavevector, the next band of its spin lies 3.72 eV lower. Among the states within 0.1 eV of the edge, that vertical distance falls to about 3.20 eV.", "A mass over 50 mₑ is only rough, and the interpolation's noise can make it far too light.", "The magnetic cell is twice as large as the crystal's primitive cell. That folds the bands, so the next band can be the same one, brought from another wavevector.", "Each run chooses its own uniform k-mesh, which here has 150 points, so part of any difference from another run may be the mesh's.", "In reality an actinide's 5f bands are much changed by spin–orbit coupling and by correlation, which are left out, so the figures for any edge that is made of them are only a rough guide."], "run_times": {"this_calculation": ["BoltzTraP2, band interpolation and Boltzmann transport (22 atoms, 12 bands, 348 irreducible k-points): 7 s on 4 vCPUs (AMD EPYC)."]}}], "notes_on_the_results": {"notes": ["Holes: 83 mₑ in the ab plane and 35.4 along c, with a harmonic mean of 57. Their density-of-states mass, with all bands and valleys, is 18.5 mₑ. At the edge's own wavevector, the next band of its spin lies 3.77 eV lower. Among the states within 0.1 eV of the edge, that vertical distance falls to about 3.25 eV.", "The gap of these bands, 1.30 eV, is well under HSE06's, 2.91, so their edges may be other states than the real ones, or have other shapes.", "The magnetic cell is twice as large as the crystal's primitive cell. That folds the bands, so the next band can be the same one, brought from another wavevector.", "The remaining notes are on the crystal's structure and ground state.", "The ground state's moments on protactinium are the spins alone, without the orbital moments that spin–orbit coupling brings. The real moments on protactinium, and their order, may be quite different, or they may vanish.", "The magnetic order is undecided, since the lowest states are too close to rank with confidence.", "The gap depends on the order: in r²SCAN and on the same k-points, another state, with a net moment of 1.0 μB per formula unit, has a gap that is 0.15 eV narrower."]}, "run_times": {"this_property": ["Our DFT code, r²SCAN single point with band energies, 5 runs (22 atoms, 128 k-points, spin-polarised): from 12 s (bands at 47 k-points) to 81 s (bands at 286 k-points) on 16 vCPUs, summing to 3.1 min.", "BoltzTraP2, band interpolation and Boltzmann transport (22 atoms, 12 bands, 341 irreducible k-points): 5 s on 4 vCPUs (AMD EPYC).", "Together these used 50 vCPU-minutes."]}}